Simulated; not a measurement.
{"formula": "CaLaSe2", "space_group": "P4/mmm", "property": "relaxed structure and formation energy", "method": {"name": "r²SCAN+rVV10", "program": "dft"}, "notes": ["A learned potential took the relaxation's first steps, and DFT finished it. No distortion of lower symmetry was looked for, except any that an order of spins or orbitals brings, so the crystal may be unstable against one.", "The hull is built from a list of measured and predicted phases of these elements, in the same method. Most of those were relaxed by a learned potential and then loosely by DFT, which in a few left the potential's cell as it was.", "The states at the Fermi level are averaged over about 0.1 eV.", "A label such as Se1 counts that element's sites, in the structure's order.", "The formation energy is relative to fcc Ca, double hcp La and trigonal Se.", "Our list of phases has no other structure of this formula, so none was compared."], "values": {"formation_energy_eV_per_atom": -2.257, "energy_above_hull_meV_per_atom": 49, "cohesive_energy_eV_per_atom": 5.22, "band_gap_eV": 0.0, "states_at_fermi_level_per_eV_per_atom": 0.34, "unenhanced_sommerfeld_coefficient_mJ_per_K2_per_mol_of_atoms": 0.81, "density_g_per_cm3": 5.16, "volume_Å3_per_atom": 27.12, "magnetic_order": "none", "dimensions_of_bonding": 3, "is_polar": false, "nearest_neighbours_Å": {"Ca–Se": 3.0, "La–Se": 3.0}, "neighbours": {"Ca": "6 Se (4 at 3.00 and 2 at 3.01 Å) [CaSe₆ octahedron]", "La": "6 Se (4 at 3.00 and 2 at 3.01 Å) [LaSe₆ octahedron]", "Se1": "4 La at 3.00 Å and 2 Ca at 3.01 Å", "Se2": "4 Ca at 3.00 Å and 2 La at 3.01 Å"}, "lowest_mixture_of_other_formulas": [{"formula": "CaSe", "space_group": "Fm-3m", "share_of_atoms": 0.5, "formation_energy_eV_per_atom": -2.337, "structure_is_from": "the Materials Project"}, {"formula": "LaSe", "space_group": "Fm-3m", "share_of_atoms": 0.5, "formation_energy_eV_per_atom": -2.274, "structure_is_from": "the Materials Project"}], "energy_above_that_mixture_meV_per_atom": 49}, "structure": {"cell": {"a": 4.245, "c": 6.02}, "sites": [["Ca", "1a", 0, 0, 0], ["La", "1d", 0.5, 0.5, 0.5], ["Se", "1b", 0, 0, 0.5], ["Se", "1c", 0.5, 0.5, 0]], "relaxed_in": "r²SCAN+rVV10", "before_relaxation": {"source": "a calculated one from the Alexandria database", "space_group": "P4/mmm", "cell": {"a": 4.267, "c": 6.056}, "sites": [["Ca", "1a", 0, 0, 0], ["La", "1d", 0.5, 0.5, 0.5], ["Se", "1b", 0, 0, 0.5], ["Se", "1c", 0.5, 0.5, 0]]}}, "notes_on_the_results": {"notes": ["Through its 6 Se, Ca shares edges with 4 Ca and 8 La, and corners with 6 Ca (Ca–Se–Ca 180°). Through its 6 Se, La shares edges with 8 Ca and 4 La, and corners with 6 La (La–Se–La 180°).", "No lower state came from starting with parallel or opposed spins."], "on_the_method": {"known_error": "On compounds with a large volume per atom in our tests, it missed measured formation enthalpies by 0.06 eV per atom and volumes by 1.7% on average. Its competing phases and elements may have used any of our builds. Put on one zero, their energies agreed within 0.13 meV per atom in nine of ten, but about one magnetic run in fifty ended in another state."}}, "run_times": {"relaxation_and_ground_state": ["The learned potential PET-MAD, first guess at the structure, which DFT may not use (4 atoms): 10 s on 4 vCPUs (AMD EPYC).", "r²SCAN+rVV10 single point, 12 runs: from 6 s (4 atoms, 294 k-points, light settings) to 18 s (8 atoms, 144 k-points, spin-polarised, light settings) on 4 vCPUs (AMD EPYC), summing to 2.1 min.", "r²SCAN+rVV10 relaxation (4 atoms, 360 k-points, 4 steps): 12 s on 4 vCPUs (AMD EPYC).", "r²SCAN+rVV10 relaxation (4 atoms, 1,936 k-points, 4 steps): 10 s on 16 vCPUs (AMD EPYC).", "r²SCAN+rVV10 single point with band energies (4 atoms, 392 k-points, bands at 207 k-points): 13 s on 4 vCPUs (AMD EPYC).", "Together these used 13 vCPU-minutes."]}}